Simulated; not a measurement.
{"formula": "Sr3Au4", "space_group": "Immm", "property": "relaxed structure and formation energy", "method": {"name": "r²SCAN", "program": "dft", "known_error": "On alloys and other crystals with few anions or none in our tests, it missed measured formation enthalpies by 0.05 eV per atom and volumes by 1.5% on average. Its competing phases and elements may have used any of our builds. Put on one zero, their energies agreed within 0.13 meV per atom in nine of ten, but about one magnetic run in fifty ended in another state."}, "notes": ["A learned potential took the relaxation's first steps, and DFT finished it. No distortion of lower symmetry was looked for, except any that an order of spins or orbitals brings, so the crystal may be unstable against one.", "The values with spin–orbit coupling rest on a further run, with no atom moved. All the others leave it out.", "The hull is built from a list of measured and predicted phases of these elements, in the same method. Most of those were relaxed by a learned potential and then loosely by DFT, which in a few left the potential's cell as it was.", "In our tests the cohesive energies of 22 transition metals missed by 0.4 eV per atom on average, and a compound carries its elements' errors in proportion.", "The states at the Fermi level are averaged over about 0.1 eV.", "A label such as Sr1 counts that element's sites, in the structure's order.", "The formation energy is relative to fcc Sr (ferromagnetic in r²SCAN, unlike the real metal; the moments lower that metal by about 8 meV per Sr atom) and fcc Au."], "structure": {"cell": {"a": 4.189, "b": 4.578, "c": 20.483}, "sites": [["Sr", "2a", 0, 0, 0], ["Sr", "4j", 0.5, 0, 0.3153], ["Au", "4i", 0, 0, 0.4331], ["Au", "4j", 0.5, 0, 0.1515]], "relaxed_in": "r²SCAN", "before_relaxation": {"source": "a guess, made by putting other elements into another crystal's structure, and relaxing or resizing it with learned potentials", "space_group": "Immm", "cell": {"a": 4.215, "b": 4.593, "c": 20.252}, "sites": [["Sr", "2a", 0, 0, 0], ["Sr", "4j", 0.5, 0, 0.315], ["Au", "4i", 0, 0, 0.4331], ["Au", "4j", 0.5, 0, 0.15]]}}, "values": {"formation_energy_eV_per_atom": -0.811, "energy_above_hull_meV_per_atom": 0, "cohesive_energy_eV_per_atom": 3.54, "band_gap_eV": 0.0, "states_at_fermi_level_per_eV_per_atom": 0.43, "unenhanced_sommerfeld_coefficient_mJ_per_K2_per_mol_of_atoms": 1.02, "density_g_per_cm3": 8.88, "volume_Å3_per_atom": 28.06, "magnetic_order": "none", "formation_energy_with_spin_orbit_eV_per_atom": -0.802, "band_gap_with_spin_orbit_eV": 0.0, "states_at_fermi_level_with_spin_orbit_per_eV_per_atom": 0.44, "dimensions_of_bonding": 3, "is_polar": false, "nearest_neighbours_Å": {"Au–Au": 2.74, "Sr–Au": 3.18}, "neighbours": {"Sr1": "12 Au (8 at 3.39 and 4 at 3.74 Å)", "Sr2": "7 Au (4 at 3.18, 2 at 3.20 and 1 at 3.35 Å) and 6 Sr (4 at 4.10 and 2 at 4.19 Å)", "Au1": "3 Au (1 at 2.74 and 2 at 2.87 Å) and 6 Sr (2 at 3.20 and 4 at 3.39 Å)", "Au2": "2 Au at 2.87 Å (106° apart) and 7 Sr (4 at 3.18, 1 at 3.35 and 2 at 3.74 Å)"}, "lowest_mixture_of_other_formulas": [{"formula": "SrAu", "space_group": "P2_1/m", "share_of_atoms": 0.571, "formation_energy_eV_per_atom": -0.822, "structure_is_from": "the Materials Project"}, {"formula": "SrAu2", "space_group": "Imma", "share_of_atoms": 0.429, "formation_energy_eV_per_atom": -0.793, "structure_is_from": "the Materials Project"}], "energy_above_that_mixture_meV_per_atom": -2}, "notes_on_the_results": {"notes": ["Another structure of this formula, one built by analogy with a form of Ca₃Au₄, in space group R-3, lies 21 meV per atom above the crystal.", "The relaxed crystal is itself among the listed phases, one built by analogy with a form of Sr₃Si₄.", "No lower state came from starting with parallel spins."]}, "run_times": {"relaxation_and_ground_state": ["The learned potential PET-MAD, first guess at the structure, which DFT may not use (7 atoms): 13 s on 4 vCPUs (AMD EPYC).", "r²SCAN single point, 5 runs (7 atoms): from 7 s (160 k-points, light settings) to 19 s (432 k-points) on 4 vCPUs (AMD EPYC), summing to 66 s.", "r²SCAN relaxation, 2 runs (7 atoms, 5 steps): 8 s (200 k-points) and 14 s (432 k-points) on 16 vCPUs (AMD EPYC).", "r²SCAN single point with band energies (7 atoms, 240 k-points, bands at 186 k-points): 11 s on 16 vCPUs (AMD EPYC).", "r²SCAN single point with density of states (7 atoms, 147 k-points, 1,176-point k-mesh for the density of states): 12 s on 16 vCPUs (AMD EPYC).", "r²SCAN+SOC single point with density of states (7 atoms, 147 k-points, 1,176-point k-mesh for the density of states): 29 s on 16 vCPUs (AMD EPYC).", "Together these used 25 vCPU-minutes."]}}